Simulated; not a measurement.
{"formula": "C6H4Ag2N2O5", "space_group": "P2_1/c", "property": "point defect", "of": {"defect": "F on O's site", "site": ["O", "4e", 0.1827, 0.5153, 0.2465]}, "method": {"name": "HSE06 supercell at one k-point, with the atoms held where r²SCAN+rVV10 left them after a search in PBEsol, and corrected for its size", "program": "VASP 6.6.1, with our DFT code for the band gap and the permittivities, and pydefect 0.10.1 for the correction"}, "notes": ["Charges from +1 to −1 were calculated, in a supercell of 228 atoms whose images lie 12.1 Å apart. There, at one mean-value k-point, away from Γ, VASP relaxed 15 defect structures with PBEsol, and then, with r²SCAN+rVV10, the best at each charge that the defect held. A relaxation stops, often at its first step in the second functional, once it is predicted to gain under 4 meV more in the first or 8 meV in the second, and that gain is counted. One that runs out of steps may have up to 50 meV left. The size correction (after Kumagai and Oba) uses a static permittivity taken as 5.9 to 6.5 by axis. In our DFT code's perturbation theory with r²SCAN a polar vibration is too near zero in frequency to fix the permittivity, and that vibration is taken as real and very soft. Of three sites it is on the one that is lowest at a charge of +1, by 0.36 and 0.38 eV in PBEsol. Its other charges were started only there, and on another site its levels may differ. Of the five sites that O has, only three were calculated.", "Only the nearest neighbours are listed, so longer bonds may be left out.", "The remaining notes are on the crystal's structure and ground state.", "r²SCAN+rVV10 puts Cu's and Ag's filled d levels too high, so such a compound's gap is typically 0.6 to 1.1 eV too narrow, and can close."], "caution": "Some of these results are doubtful; see the notes after them.", "structure": {"cell": {"a": 7.328, "b": 15.986, "c": 7.134, "beta": 113.2}, "sites": [["Ag", "4e", 0.0212, 0.1107, 0.4673], ["Ag", "4e", 0.2587, 0.604, 0.8402], ["C", "4e", 0.0412, 0.1891, 0.9873], ["C", "4e", 0.2276, 0.2194, 0.1588], ["C", "4e", 0.352, 0.0697, 0.2712], ["C", "4e", 0.3712, 0.1639, 0.285], ["C", "4e", 0.4225, 0.1697, 0.8276], ["C", "4e", 0.4347, 0.7247, 0.5473], ["O", "4e", 0.0121, 0.1112, 0.9759], ["O", "4e", 0.0681, 0.7423, 0.6337], ["O", "4e", 0.1827, 0.5153, 0.2465], ["O", "4e", 0.2732, 0.0374, 0.3819], ["O", "4e", 0.424, 0.0315, 0.1638], ["N", "4e", 0.255, 0.1981, 0.6834], ["N", "4e", 0.4616, 0.6927, 0.068], ["H", "4e", 0.1632, 0.5072, 0.372], ["H", "4e", 0.3259, 0.5241, 0.2868], ["H", "4e", 0.2993, 0.7031, 0.4263], ["H", "4e", 0.442, 0.1026, 0.8461]], "relaxed_in": "r²SCAN+rVV10", "starting_structure": "a measured one from the Crystallography Open Database"}, "values": {"host_band_gap_eV": 2.9, "stable_charges": null, "transition_levels": [{"charges": "+1/-1", "above_valence_band_eV": null, "below_conduction_band_eV": null}]}, "ground_state": {"method": "r²SCAN+rVV10", "program": "our DFT code", "energy_above_hull_meV_per_atom": 235, "magnetic_order": "none"}, "notes_on_the_results": {"notes": ["VASP then ran HSE06 on two of the defect's structures and on the perfect cell, with the atoms held. Those are the states that were stable in r²SCAN or might become so, and the hybrid hasn't tested any other charge. The valence-band top is the perfect cell's highest level, moved by r²SCAN's step from its k-point to the true top, and the gap of 2.9 eV is HSE06's by our DFT code.", "The study in r²SCAN has these doubts. At a charge of −1, but for the move of the conduction-band bottom to HSE06's, electrons are bound hardly more deeply than in the perfect crystal, if at all, and may lie on the host. So that charge isn't counted. Whether a charge more negative than +1 is stable isn't known, since that turns on an energy that this method can't give. The hybrid ran only on its structures, so a level beside a charge of −1 isn't settled here either.", "As the Fermi level rises through the gap, the defect's charge seems to go from +1 to −1. (+1/−1) isn't settled: at a charge of 0, the search for a trapped electron found only one that has at most a quarter of its orbital on any one atom, and whose depth this method can't give. Such a carrier can still be a small polaron that one atom shares with its neighbours. By r²SCAN or r²SCAN+rVV10, with the self-interaction taken out, most that we examined had over two thirds of their orbital on seven atoms. Whatever that state's energy, the charges +1 and −1 cross 2.47 eV above the valence-band top and 0.43 eV below the conduction-band bottom, so the donor level is at least that deep. The charge of −1 may not be stable at all, since the state at a charge of 0 may lie lower.", "Counting from the valence-band top, the study from r²SCAN+rVV10's energies, in the same gap, has (+1/−1) unsettled at 2.24 eV. Not all of that study's levels are settled.", "At a charge of +1, it has 1 H at 0.99 Å, where O had 2 H at 0.98 Å (of which 1 H is now 1.83 Å away), and lies 0.3 Å off the site, and one H atom has moved 0.9 Å away from the defect's site. At a charge of −1, it has 1 H at 1.88 Å and 1 Ag at 2.10 Å, where O had 2 H at 0.98 Å and 1 Ag at 2.26 Å (of which 1 H is now 2.61 Å away), and lies 0.7 Å off the site, and 2 H atoms have moved 1.4 to 1.5 Å off their sites.", "HSE06 often makes so wide a gap too narrow, by a few tenths of an eV or, in the widest, by over 2 eV, so levels may lie further from one edge or both than is given, and one just inside the true gap may be missed.", "The remaining notes are on the crystal's structure and ground state.", "Its volume ends 7% smaller than in the measured structure from which it began."], "on_the_method": {"known_error": "Twenty donors' levels were 0.13 eV from measured ones on average, but the eight deeper than 0.1 eV were 0.3 off and the worst 1.2."}}, "run_times": {"this_property": ["Our DFT code, r²SCAN single point, 2 runs (76 atoms): 12 s (16 k-points) and 37 s (60 k-points) on 16 vCPUs (AMD EPYC).", "Our DFT code, r²SCAN single point with band energies, 3 runs (76 atoms): from 24 s (24 k-points, bands at 4 k-points) to 32 s (16 k-points, bands at 49 k-points) on 16 vCPUs (AMD EPYC), summing to 81 s.", "Our DFT code, HSE06 single point with band energies (76 atoms, 12 k-points, bands at 2 k-points): 6.3 min on 32 vCPUs (AMD EPYC).", "Our DFT code, r²SCAN DFPT Γ-point phonons, permittivity and Born charges with their ground state (76 atoms, 20 k-points, further k-points of its own for the field's response): 24 min on 16 vCPUs (AMD EPYC).", "Our DFT code, r²SCAN DFPT Γ-point phonons with their ground state (76 atoms, 84 k-points): 37 min on 16 vCPUs (Intel Xeon).", "pydefect, finite-size charge corrections, 35 runs: 2 to 19 s each on 4 vCPUs, summing to 4.0 min.", "Its runs, timed or not, include those on the perfect crystal, and the semilocal search for the defect's structures."]}}